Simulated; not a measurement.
{"title": "Zn dissolved in Mo₃Al", "series": ["Guests in Mo₃Al, on the Al site", "Guests in Mo₃Al, on the Mo site", "Zn in intermetallic compounds, on a host atom's site"], "method": "Plane-wave PAW DFT in our DFT code, in a neutral periodic cell of the ideal crystal, of fixed size, at 0 K, with no zero-point energy or spin–orbit coupling. The learned potential PET-MAD-S 1.6 proposed starting structures, and gives none of the values. r²SCAN relaxed them with quicker settings: a 2×2×2 k-mesh, a smearing of 0.2 eV, coarser grids, larger cores for a host's late metals, and plane waves that fade out around 390 eV. r²SCAN's energies are single points at those structures, on a 5×5×5 mesh (interpolated from a coarser one) with that cutoff at 450 eV and a search for lower electronic and magnetic states, and are extrapolated from a smearing of 0.1 eV to none. PBEsol, RPBE and optB86b-vdW gave single points on the coarse mesh, with spin only where r²SCAN has moments and with those structures stretched to each one's own lattice, and take r²SCAN's correction for the mesh.", "definitions": "A solution energy is that of putting one guest atom in the crystal, and is positive where that costs energy. The guest comes from hexagonal close-packed Zn. A removed host atom goes to a reservoir at either of two limits. Each is where the host meets that pure element (body-centred cubic Mo; face-centred cubic Al) or, if that comes first, where the other element's vacancies cost nothing. Each method has its own limits, which are named as in r²SCAN. These are outer bounds, which ignore antisites, the host's other compounds and any that the guest would form. A relaxation volume is by how much the defect would swell a free crystal, from the cell's pressure. The strain energy is roughly what that swelling would take off the solution energy, and hasn't been taken off. A route's highest saddle includes the making of any vacancy, and so is its activation energy in equilibrium, along its easiest direction. Routes and sites that aren't listed aren't compared, and may be lower.", "known_errors": "These solution energies haven't been checked against measurements. In compounds, activation energies were on average 51% off the measured ones, and 9 of 10 were too high. That misses our mark for the values. In tests, a final mesh 1.6 times as dense moved 9 solution energies by 0.03 eV on average (0.9% of their size, and 0.06 eV at most). Cells of twice the size moved 15 solution energies by 0.05 eV on average (1.4% of their size, and 0.19 eV at most). VASP in our DFT code's place moved 9 solution energies by 0.01 eV on average (0.3% of their size, and 0.03 eV at most).", "doubts": ["Some of these results are doubtful; see the notes after them."], "host": {"name": "Mo₃Al", "structure": "Cr₃Si type (A15)", "space_group": "Pm-3n (223)", "r²SCAN lattice constants, Å": [4.947, 4.947, 4.947], "r²SCAN bulk modulus, GPa": 235, "supercell": "128 sites, at least 13.99 Å from their images", "formation energy, eV per atom": {"r²SCAN": -0.26, "PBEsol": -0.24, "RPBE": -0.23, "optB86b-vdW": -0.23}, "r²SCAN mean Bader charges, e": {"Mo": -0.39, "Al": 1.18}, "r²SCAN chemical potentials, in eV from the pure elements'": {"Mo-rich": {"Mo": 0.0, "Al": -1.03}, "Al-rich": {"Mo": -0.34, "Al": 0.0}}}, "sites": {"on the Mo site": {"solution energy, eV": {"against pure Mo": {"r²SCAN": 1.64, "PBEsol": 1.65, "RPBE": 1.58, "optB86b-vdW": 1.62}, "Mo-rich": {"r²SCAN": 1.64, "PBEsol": 1.65, "RPBE": 1.58, "optB86b-vdW": 1.62}, "Al-rich": {"r²SCAN": 1.3, "PBEsol": 1.33, "RPBE": 1.27, "optB86b-vdW": 1.31}}, "agreement": "r²SCAN, PBEsol, RPBE and optB86b-vdW put its value against pure Mo from 1.58 to 1.65 eV, a spread of 4% of r²SCAN's value.", "in r²SCAN": {"guest's nearest atoms' distances, Å": {"Mo": [2.55, 2.55, 3.04, 3.04, 3.04, 3.04, 3.04, 3.05, 3.05, 3.05], "Al": [2.73, 2.73, 2.74, 2.74]}, "guest's Bader charge, e": -0.23, "guest's Bader volume, Å³": 13.9, "guest's moment, μB": 0.0, "relaxation volume, Å³": 0.6, "those distances in the perfect crystal, Å": {"Mo": [2.47, 2.47, 3.03, 3.03, 3.03, 3.03, 3.03, 3.03, 3.03, 3.03], "Al": [2.77, 2.77, 2.77, 2.77]}, "guest's distance from the site, Å": 0.01, "largest move of a host atom, Å": 0.07, "strain energy of the fixed cell, eV": 0.0, "atoms around the guest (x y z from it, Å)": "Mo 2.55 -0.01 0.01; Mo -2.55 -0.01 0.01; Al 1.23 2.44 0.00; Al -1.23 0.00 -2.44; Al 1.22 -2.45 0.00; Al -1.23 0.00 2.45; Mo -1.26 2.47 -1.23; Mo 1.26 1.23 -2.47; Mo -1.26 2.47 1.24; Mo 1.26 -1.24 -2.47; Mo 1.26 1.24 2.48; Mo 1.26 -1.24 2.48; Mo -1.26 -2.48 -1.23; Mo -1.26 -2.48 1.24"}}, "on the Al site": {"solution energy, eV": {"against pure Al": {"r²SCAN": 0.97, "PBEsol": 0.89, "RPBE": 0.98, "optB86b-vdW": 0.9}, "Mo-rich": {"r²SCAN": -0.05, "PBEsol": -0.07, "RPBE": 0.06, "optB86b-vdW": -0.01}, "Al-rich": {"r²SCAN": 0.97, "PBEsol": 0.89, "RPBE": 0.98, "optB86b-vdW": 0.9}}, "agreement": "r²SCAN, PBEsol, RPBE and optB86b-vdW put its value against pure Al from 0.89 to 0.98 eV, a spread of 9% of r²SCAN's value.", "in r²SCAN": {"guest's nearest atoms' distances, Å": {"Mo": [2.76, 2.76, 2.76, 2.76, 2.76, 2.76, 2.76, 2.76, 2.76, 2.76, 2.76, 2.76]}, "guest's Bader charge, e": -0.28, "guest's Bader volume, Å³": 12.7, "guest's moment, μB": 0.0, "relaxation volume, Å³": -0.9, "those distances in the perfect crystal, Å": {"Mo": [2.77, 2.77, 2.77, 2.77, 2.77, 2.77, 2.77, 2.77, 2.77, 2.77, 2.77, 2.77]}, "guest's distance from the site, Å": 0.0, "largest move of a host atom, Å": 0.01, "strain energy of the fixed cell, eV": 0.0, "atoms around the guest (x y z from it, Å)": "Mo 2.47 1.24 0.00; Mo 1.24 0.00 -2.47; Mo 0.00 2.47 1.24; Mo 1.24 0.00 2.47; Mo 0.00 2.47 -1.24; Mo 0.00 -2.47 1.24; Mo -1.24 0.00 2.47; Mo -2.47 -1.24 0.00; Mo 0.00 -2.47 -1.24; Mo 2.47 -1.24 0.00; Mo -1.24 0.00 -2.47; Mo -2.47 1.24 0.00"}}}, "compared": {"Mo-rich": {"lowest of these sites": {"r²SCAN": "Al site", "PBEsol": "Al site", "RPBE": "Al site", "optB86b-vdW": "Al site"}, "each route's highest saddle over the guest on its lowest site, eV": {"by Mo vacancies": {"r²SCAN": 7.62, "PBEsol": 7.59, "RPBE": 6.94, "optB86b-vdW": 7.25}}}, "Al-rich": {"lowest of these sites": {"r²SCAN": "Al site", "PBEsol": "Al site", "RPBE": "Al site", "optB86b-vdW": "Al site"}, "each route's highest saddle over the guest on its lowest site, eV": {"by Mo vacancies": {"r²SCAN": 5.91, "PBEsol": 6.0, "RPBE": 5.4, "optB86b-vdW": 5.74}}}}, "notes_on_the_results": {"doubts": ["The route by Mo vacancies has doubts, which its own record lists."]}, "run_times": ["r²SCAN relaxation of the perfect supercell, in our DFT code (128 atoms): 73 s on 16 vCPUs (AMD EPYC).", "r²SCAN single points at the full cutoff, on the fine mesh with a search for lower electronic states, and on the coarse mesh, in our DFT code, 3 runs (128 atoms): 38 to 41 s each on one H100.", "single points in PBEsol, RPBE, optB86b-vdW, in our DFT code, 3 runs (128 atoms): 11 to 19 s each on one H100.", "relaxations of a reference crystal or molecule in each functional, in our DFT code, 8 runs (1 to 8 atoms): 5 to 21 s each on 8 vCPUs (AMD EPYC).", "a search for single sites' forms with the learned potential PET-MAD-S 1.6, which only proposes structures, 2 runs (128 atoms): 100 to 139 s each on 4 vCPUs (AMD EPYC).", "r²SCAN relaxations of one site, in our DFT code, 2 runs (128 atoms): 146 to 152 s each on 8 vCPUs (Intel Xeon 6975P-C)."]}